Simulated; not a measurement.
{"formula": "HfCuAl", "space_group": "P-62m", "property": "optical response and colour of a metal", "method": {"name": "r²SCAN", "program": "dft", "known_error": "In our tests on 21 metals, its reflectance near 633 nm missed the measured one by 4 percentage points in the median, but by 19 to 28 in copper, TiN and AuAl₂, and in an earlier test by 38 in VN."}, "notes": ["The spectrum is that of independent particles, without local fields or spin–orbit coupling. The free electrons' damping isn't calculated, but taken as 0.1 eV. The transitions between bands are smeared by 0.1 eV, and their lifetimes, which would smooth peaks and dips, are left out.", "A reflectance is a flat surface's at normal incidence, and the colour is that of its mirror reflection in daylight. They and ε are means over polarisations. The film is free-standing and has that mean ε, and the sunlight is AM1.5G. The sphere is far smaller than the wavelength, and a value for a range is a mean over photon energy. The dip is the lowest clear local minimum from 390 to 750 nm, and its place is only rough.", "r²SCAN puts the filled d bands of Cu too high, so any transitions from them begin too low, in a true metal by some tenths of an eV.", "The lowest plasmon is taken as the first energy at which ε₁ rises through zero with an ε₂ under 2, or under 5 if that zero is sharp. The strongest peak of energy loss can lie far higher. Over 8 eV ε₁ often grazes zero, so the plasmon can be many eV wide, and another zero could have counted. Its energy hasn't been tested against measurement."], "values": {"unscreened_plasma_energy_of_free_electrons_eV": 2.17, "least_unscreened_plasma_energy_over_polarisations_eV": 2.09, "polarisation_of_plasmon_and_onset": "none, as they are those of the mean ε", "lowest_plasmon_eV": 15.9, "interband_onset_eV": null, "reflectance_percent": {"450 nm": 58, "550 nm": 55, "633 nm": 53, "650 nm": 54}, "permittivity_at_633_nm": {"ε1": 2.9, "ε2": 22}, "dip_in_reflectance": {"wavelength_nm": 610, "reflectance_percent": 53}, "interband_ε2": {"0.5 eV": 43, "0.75 eV": 45, "1 eV": 47, "1.25 eV": 38, "1.5 eV": 30, "2 eV": 22, "3 eV": 13, "5 eV": 9.2}, "colour_CIELAB": {"L*": 79, "a*": -1, "b*": -2, "C*": 2}, "sunlight_absorbed_by_an_opaque_piece_percent": 42, "daylight_through_a_10_nm_film_percent": 19, "width_of_hyperbolic_range_eV": 0.0, "absorption_of_a_small_sphere_in_water_um2_per_um3": {"400 to 700 nm": 14, "700 to 1350 nm": 4.2}, "mean_interband_ε2_from_800_to_2500_nm": 41}, "structure": {"cell": {"a": 6.495, "c": 3.954}, "sites": [["Hf", "3f", 0.42, 0, 0], ["Cu", "1a", 0, 0, 0], ["Cu", "2d", "1/3", "2/3", 0.5], ["Al", "3g", 0.7536, 0, 0.5]], "relaxed_in": "r²SCAN", "starting_structure": "a calculated one from the Alexandria database"}, "ground_state": {"method": "r²SCAN", "program": "dft", "energy_above_hull_meV_per_atom": 0, "magnetic_order": "none"}, "notes_on_the_results": {"notes": ["The free electrons' plasma energy is 2.17 eV (2.1 across c and 2.3 along c). The mean ε₁ first rises through zero at 0.23 eV, but with an ε₂ of 93 that is too damped to count as a plasmon. The lowest zero that is sharp, or has little loss, is the plasmon at 15.90 eV.", "Up to 8 eV, the mean ε₂ of the transitions between bands has a local peak of 11 at 5.7 eV. It is already over 1 at 0.3 eV, the lowest energy that is looked at, so no onset is given. A clear window, in which it stays under 1 just above the plasmon, is looked for only where the plasmon lies under 5 eV.", "At 633 nm, depending on the polarisation, it reflects 54% across c and 51% along c, a contrast of 3 points.", "The absorption of a small sphere of it in water has no strong, clear peak between 0.5 and 5 eV, but rises to 47 μm² per μm³ by 5 eV. The sphere's plasmon needs ε₁ near −3.5 and a small ε₂.", "From 3.63 eV to 4.43 eV, ε₁ is negative for one polarisation and positive for another, and that is the widest of several such stretches. But to count as hyperbolic it has to be larger in size than ε₂ in both, and no such range is 0.05 eV wide. Within that stretch it comes nearest at 3.78 eV, where ε is −1.8 + 9.2i across c and 1.5 + 7.5i along c."]}, "run_times": {"this_property": ["r²SCAN single point with independent-particle optics (9 atoms, 539 k-points, 132 bands, k·p interpolation between the k-points): 84 s on 4 vCPUs (AMD EPYC)."]}}